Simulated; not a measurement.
{"formula": "CaMgPd5P2", "space_group": "P4/mmm", "property": "relaxed structure and formation energy", "method": {"name": "r²SCAN", "program": "dft", "known_error": "On compounds other than oxides and halides in our tests, it missed measured formation enthalpies by 0.06 eV per atom and volumes by 1.6% on average. Its competing phases and elements may have used any of our builds. Put on one zero, their energies agreed within 0.13 meV per atom in nine of ten, but about one magnetic run in fifty ended in another state."}, "notes": ["A learned potential took the relaxation's first steps, and DFT finished it. No distortion of lower symmetry was looked for, except any that an order of spins or orbitals brings, so the crystal may be unstable against one.", "The hull is built from a list of measured and predicted phases of these elements, in the same method. Most of those were relaxed by a learned potential and then loosely by DFT, which in a few left the potential's cell as it was.", "In our tests the cohesive energies of 22 transition metals missed by 0.4 eV per atom on average, and a compound carries its elements' errors in proportion.", "The states at the Fermi level are averaged over about 0.1 eV.", "A label such as Pd1 counts that element's sites, in the structure's order.", "Our list of phases has no other structure of this formula, so none was compared."], "values": {"formation_energy_eV_per_atom": -0.848, "energy_above_hull_meV_per_atom": 0, "cohesive_energy_eV_per_atom": 4.3, "band_gap_eV": 0.0, "states_at_fermi_level_per_eV_per_atom": 0.23, "unenhanced_sommerfeld_coefficient_mJ_per_K2_per_mol_of_atoms": 0.55, "density_g_per_cm3": 7.71, "volume_Å3_per_atom": 15.77, "magnetic_order": "none", "dimensions_of_bonding": 3, "is_polar": false, "nearest_neighbours_Å": {"P–P": 2.18, "Pd–P": 2.39, "Mg–Pd": 2.81, "Pd–Pd": 2.81, "Ca–P": 3.08}, "neighbours": {"Ca": "8 P at 3.08 Å and 8 Pd at 3.10 Å", "Mg": "12 Pd (8 at 2.81 and 4 at 2.89 Å) [cuboctahedron]", "Pd1": "8 Pd at 2.81 Å and 4 Mg at 2.89 Å", "Pd2": "2 P at 2.39 Å (117° apart), 2 Mg at 2.81 Å, 6 Pd (2 at 2.81 and 4 at 2.89 Å) and 2 Ca at 3.10 Å", "P": "1 P at 2.18 Å, 4 Pd at 2.39 Å and 4 Ca at 3.08 Å"}, "lowest_mixture_of_other_formulas": [{"formula": "Ca2Pd4P3", "space_group": "I-4m2", "share_of_atoms": 0.5, "formation_energy_eV_per_atom": -0.978, "structure_is_by_analogy": true}, {"formula": "MgPd5P", "space_group": "P4/mmm", "share_of_atoms": 0.389, "formation_energy_eV_per_atom": -0.608, "structure_is_from": "the Materials Project"}, {"formula": "MgPd", "space_group": "Pm-3m", "share_of_atoms": 0.111, "formation_energy_eV_per_atom": -0.717, "structure_is_from": "the Materials Project"}], "energy_above_that_mixture_meV_per_atom": -43}, "structure": {"cell": {"a": 4.08, "c": 8.522}, "sites": [["Ca", "1a", 0, 0, 0], ["Mg", "1b", 0, 0, 0.5], ["Pd", "1d", 0.5, 0.5, 0.5], ["Pd", "4i", 0, 0.5, 0.2735], ["P", "2h", 0.5, 0.5, 0.1277]], "relaxed_in": "r²SCAN", "before_relaxation": {"source": "a guess, made by putting other elements into another crystal's structure, and relaxing or resizing it with learned potentials", "space_group": "P4/mmm", "cell": {"a": 4.168, "c": 8.262}, "sites": [["Ca", "1a", 0, 0, 0], ["Mg", "1b", 0, 0, 0.5], ["Pd", "1d", 0.5, 0.5, 0.5], ["Pd", "4i", 0, 0.5, 0.2737], ["P", "2h", 0.5, 0.5, 0.1359]]}}, "notes_on_the_results": {"notes": ["Through its 8 P, Ca shares faces with 4 Ca, and edges with 4 Ca. That count leaves out Mg and Pd.", "The formation energy is relative to fcc Ca, hcp Mg, fcc Pd (ferromagnetic in r²SCAN, unlike the real metal; the moments lower that metal by about 10 meV per Pd atom) and black P (measured enthalpies usually start from red P or else from white P, which lies higher).", "The relaxed crystal is itself among the listed phases, one built by analogy with a form of LiMgPd₅P₂.", "No lower state came from starting with parallel spins.", "Its electrons could fill whole bands, but these overlap the next by at least 1.24 eV."]}, "run_times": {"relaxation_and_ground_state": ["The learned potential PET-MAD, first guess at the structure, which DFT may not use (9 atoms): 9 s on 4 vCPUs (AMD EPYC).", "r²SCAN single point, 5 runs (9 atoms): from 8 s (216 k-points, light settings) to 21 s (216 k-points, spin-polarised, light settings) on 4 vCPUs (AMD EPYC), summing to 68 s.", "r²SCAN relaxation (9 atoms, 294 k-points, 6 steps): 16 s on 4 vCPUs (AMD EPYC).", "r²SCAN single point with band energies (9 atoms, 294 k-points, bands at 160 k-points): 8 s on 16 vCPUs (AMD EPYC).", "Together these used 8.3 vCPU-minutes."]}}